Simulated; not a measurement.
{"formula": "SnNbO4", "space_group": "Cm", "property": "magnetic ground state among collinear orders", "method": {"name": "r²SCAN", "program": "dft", "known_error": "On insulators without a U in our tests, it told rightly whether a magnet has a net moment or is an antiferromagnet in 124 of 135, missed measured ordered moments by 0.4 μB on average, and gave an order to 9 of 22 that really have none. Its competing phases and elements may have used one too. Put on one zero, their energies agreed within 0.13 meV per atom in nine of ten, but about one magnetic run in fifty ended in another state."}, "notes": ["The values leave out spin–orbit coupling.", "The gap in r²SCAN is typically 20 to 30% too narrow, by our tests."], "values": {"magnetic_order": "none", "kind_of_order_is_decided_in_this_method": true, "net_moment_μB_per_formula_unit": 0.0}, "structure": {"cell": {"a": 13.219, "b": 3.832, "c": 6.277, "beta": 92.77}, "sites": [["Sn", "2a", 0, 0, 0], ["Sn", "2a", 0.4258, 0, 0.5137], ["Nb", "2a", 0.1408, 0, 0.5001], ["Nb", "2a", 0.2807, 0, 0.9718], ["O", "2a", 0.1363, 0, 0.8231], ["O", "2a", 0.1887, 0, 0.2219], ["O", "2a", 0.2797, 0, 0.6095], ["O", "2a", 0.3797, 0, 0.2095], ["O", "2a", 0.4414, 0, 0.8373], ["O", "2a", 0.5977, 0, 0.4812], ["O", "2a", 0.7957, 0, 0.9326], ["O", "2a", 0.9764, 0, 0.5171]], "relaxed_in": "r²SCAN", "starting_structure": "a calculated one from the Alexandria database"}, "ground_state": {"method": "r²SCAN", "program": "dft", "energy_above_hull_meV_per_atom": 103}, "notes_on_the_results": {"notes": ["No moments survive from a start with parallel spins."]}}